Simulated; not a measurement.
{"formula": "La4P3", "space_group": "I-43d", "property": "plasma frequency and Fermi velocity", "method": {"name": "r²SCAN+rVV10", "program": "The DFT code and BoltzTraP2 26.3.1", "known_error": "In our tests on 28 metals, its plasma frequencies missed the measured ones by 13% in the median and were mostly too high, most of all in the magnets Fe and FeSn, at 1.7 and 2.6 times the measured."}, "notes": ["BoltzTraP2 interpolated the bands from 72 irreducible k-points. The sums over the Fermi surface are at 300 K, without spin–orbit coupling. The plasma frequency is Drude's, unscreened. All electrons are taken to have one mean free path λ, which isn't calculated. Correlations that make electrons heavier are left out."], "structure": {"cell": {"a": 8.982}, "sites": [["La", "16c", 0.067, 0.067, 0.067], ["P", "12a", 0.375, 0, 0.25]], "relaxed_in": "r²SCAN+rVV10", "starting_structure": "a calculated one, made by putting other elements into a structure from the Materials Project or the Crystallography Open Database and relaxing it with the learned potential PET-OMat"}, "values": {"plasma_frequency_eV": 2.32, "rms_fermi_velocity_1e5_m_per_s": 2.26, "resistivity_times_mean_free_path_1e-16_ohm_m2": 21.6}, "ground_state": {"method": "r²SCAN+rVV10", "program": "dft", "energy_above_hull_meV_per_atom": 16, "magnetic_order": "none"}, "notes_on_the_results": {"notes": ["On their own k-mesh, these sums have 1.04 states per eV and atom at the Fermi level."]}, "run_times": {"this_property": ["r²SCAN+rVV10 single point with band energies (14 atoms, 5×5×5 k-mesh, bands at 16 k-points): 23 s on 4 vCPUs (AMD EPYC).", "r²SCAN+rVV10 single point with band energies, 4 runs (14 atoms, 5×5×5 k-mesh): from 12 s (bands at 35 k-points) to 50 s (bands at 320 k-points) on 16 vCPUs (AMD EPYC), summing to 2.0 min.", "BoltzTraP2, band interpolation and Boltzmann transport, 3 runs (14 atoms, 6 bands): from 5 s (16 irreducible k-points) to 5 s (72 irreducible k-points) on 4 vCPUs (AMD EPYC), summing to 15 s.", "Together these used 35 vCPU-minutes."]}}